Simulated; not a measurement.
{"material": "amorphous Al₀.₈Sc₀.₂O₁.₅ on monolayer WSe₂", "family": "amorphous insulators on monolayer channels", "design": {"channel": "WSe2", "host": "Al", "guest": "Sc", "share": 0.2, "nitrogen": 0}, "what": "one periodic stack of amorphous Al₀.₈Sc₀.₂O₁.₅ and monolayer WSe₂, with two interfaces", "formula": "Al45Sc11W12H8O88Se24", "method": "A stack is periodic, with one perfect trigonal prismatic sheet of 12 formula units between the two faces of a film of the insulator. The film was melted and quenched alone by the learned potential PET-MAD, with every mass set to 25 u, and four hydrogens on each face, which extra anions balance (two H₂O in an oxide). Restraints kept it within 21 Å, the anions apart, and each hydrogen on an anion near its face. That potential, with D3's dispersion, laid the sheet on the film and set the stack's height. Then r²SCAN+rVV10 relaxed its atoms for up to about eight steps at Γ, and r²SCAN at one other k-point lined up the sheet and the film's middle by the potentials at their atoms. The insulator's edges are medians over 6 cells of the glass alone, which PET-MAD quenched and r²SCAN relaxed. They are from PBE0 with 1/ε∞ of exact exchange, in one snapshot of PET-MAD's zero-point and 300 K vibrations. The sheet is cut from the 2H crystal, as r²SCAN+rVV10 relaxes that. Its edges are the free sheet's in HSE06, each moved as spin–orbit coupling moves r²SCAN's. The code is our DFT code, but for the crystal, the spin–orbit shifts and the glass's ε∞, which are VASP's.", "check_against_measurements": {"summary": "This method failed its check, against 20 barriers for holes by photoemission on MoS₂ and WS₂ of one or more layers. A change of insulator was 1.31 eV off (root mean square), where 0.5 was allowed and predicting no change gives 1.28. The values were 1.0 eV off, and the worst, one each of TiO₂ and ZnO, 2.5 eV. Three changes of channel on silica were 0.95 eV off, against 0.57. Six conduction edges by internal photoemission were from 0.4 eV too low to 1.4 eV too high. These figures are from before hydrogen was tethered to the anions in the melt. The channel's gap, which the barrier for electrons subtracts, is unchecked, as are the density, the permittivity and the bonds.", "properties": {}}, "caveats": ["The barriers rest on the dipoles of the film's faces, which the potential and the assumed amount of hydrogen set, and the standard errors leave that out. The potential feels no long-range field, and nothing keeps a film unpolarised. So a stack's barriers are for the film's middle, between faces whose own can differ by 2 eV. An insulator that is grown on a sheet may meet it quite differently, and its screening of the sheet's gap isn't included.", "A stack has a gap if r²SCAN gives it over 0.3 eV at its one k-point. The others are averaged in, and the mean is unsound if they are the majority.", "By our own rule, a cell is partly crystallised if its cations' strongest Bragg peak is over half a perfect crystal's. Glassy ones have 0.15 to 0.4 of it, and some lie between.", "The hybrid's gaps of these glasses can miss those of real films by about 2 eV either way. Silica's is 9.9 eV against a measured 8.9 (Afanas'ev and Stesmans, 2000).", "The quick quench leaves defects in some films, such as molecules of water, or silicon with under four anions."], "this_stack": {"electron_barrier_ev": 1.533, "hole_barrier_ev": 3.688, "r2scan_gap_at_one_k_point_ev": 2.222}, "mean_of_all_stacks": {"electron_barrier_ev": 1.637, "hole_barrier_ev": 3.582, "percent_with_a_gap": 100.0}, "partly_crystallised": false, "strongest_bragg_peak_of_the_cations": 0.184, "closest_pair_across_without_hydrogen": {"atoms": "Se–O", "angstrom": 2.86}, "hydrogens_on_no_anion": 0, "oxygens_with_two_or_more_hydrogens": 0, "quench_ps": 14.4, "structure_from_learned_potential": {"lattice_angstrom": [[11.424, 0.0, 0.0], [-5.712, 9.894, 0.0], [0.0, 0.0, 25.724]], "sites_fractional": [["W", 0.1584, 0.653, 0.0676], ["Se", 0.8239, 0.3187, 0.0021], ["Se", 0.8251, 0.3188, 0.1318], ["W", 0.3249, 0.9855, 0.0673], ["Se", 0.9922, 0.6524, 0.0027], ["Se", 0.9918, 0.6522, 0.1322], ["W", 0.1584, 0.1518, 0.0668], ["Se", 0.8247, 0.8175, 0.0027], ["Se", 0.8266, 0.8203, 0.1324], ["W", 0.3262, 0.4857, 0.0679], ["Se", 0.9911, 0.1515, 0.002], ["Se", 0.9901, 0.1516, 0.1299], ["W", 0.4916, 0.8187, 0.0688], ["Se", 0.1591, 0.4862, 0.0033], ["Se", 0.1572, 0.4841, 0.1317], ["W", 0.4926, 0.3194, 0.067], ["Se", 0.1587, 0.985, 0.0023], ["Se", 0.1585, 0.9867, 0.1319], ["W", 0.6595, 0.6528, 0.0685], ["Se", 0.3256, 0.3193, 0.0028], ["Se", 0.3252, 0.3179, 0.1314], ["W", 0.824, 0.9842, 0.0669], ["Se", 0.4935, 0.6536, 0.0046], ["Se", 0.4916, 0.6516, 0.1333], ["W", 0.6581, 0.1527, 0.0673], ["Se", 0.3266, 0.8189, 0.003], ["Se", 0.3242, 0.8194, 0.1329], ["W", 0.825, 0.4856, 0.0674], ["Se", 0.4916, 0.1517, 0.0022], ["Se", 0.4915, 0.1528, 0.1319], ["W", 0.9921, 0.8188, 0.0674], ["Se", 0.6591, 0.4873, 0.0028], ["Se", 0.6583, 0.4848, 0.1325], ["W", 0.9899, 0.3184, 0.0665], ["Se", 0.6561, 0.9836, 0.0037], ["Se", 0.6594, 0.987, 0.1324], ["O", 0.35, 0.8319, 0.4698], ["Sc", 0.8132, 0.8204, 0.7471], ["O", 0.1731, 0.3967, 0.4283], ["Al", 0.9436, 0.4585, 0.3198], ["O", 0.8658, 0.5493, 0.3546], ["O", 0.7621, 0.9039, 0.5766], ["O", 0.2522, 0.0324, 0.5598], ["O", 0.3943, 0.116, 0.4844], ["O", 0.8456, 0.7582, 0.2988], ["O", 0.4896, 0.7747, 0.8858], ["Al", 0.555, 0.0442, 0.7759], ["Al", 0.5311, 0.5706, 0.4062], ["O", 0.5772, 0.0586, 0.454], ["O", 0.1784, 0.024, 0.6989], ["Al", 0.6219, 0.3121, 0.6882], ["Sc", 0.8316, 0.1627, 0.6941], ["O", 0.6573, 0.4568, 0.6466], ["O", 0.5924, 0.3508, 0.3283], ["Al", 0.6841, 0.91, 0.6399], ["O", 0.4028, 0.0934, 0.3759], ["O", 0.0222, 0.4695, 0.5588], ["Al", 0.2836, 0.3417, 0.6753], ["O", 0.575, 0.1919, 0.6357], ["O", 0.1125, 0.5373, 0.3415], ["Sc", 0.5239, 0.9245, 0.3053], ["Sc", 0.2178, 0.1142, 0.4936], ["Al", 0.7543, 0.5131, 0.5885], ["O", 0.9944, 0.8298, 0.8016], ["Al", 0.6799, 0.7211, 0.3036], ["O", 0.7182, 0.8538, 0.8073], ["Al", 0.3446, 0.4599, 0.8395], ["O", 0.1678, 0.6108, 0.6317], ["O", 0.5002, 0.8346, 0.6432], ["Al", 0.8796, 0.3504, 0.5232], ["O", 0.2679, 0.2184, 0.6285], ["O", 0.9118, 0.291, 0.8141], ["Al", 0.1704, 0.9067, 0.819], ["Al", 0.1268, 0.7425, 0.4734], ["O", 0.5336, 0.7658, 0.5427], ["O", 0.1942, 0.8288, 0.7587], ["Al", 0.9454, 0.9947, 0.5693], ["O", 0.7768, 0.7828, 0.4679], ["Sc", 0.7731, 0.1776, 0.4137], ["O", 0.5025, 0.0676, 0.2781], ["O", 0.7177, 0.0817, 0.7597], ["O", 0.1778, 0.3824, 0.8234], ["Al", 0.541, 0.7696, 0.8196], ["Al", 0.059, 0.4287, 0.6248], ["Al", 0.0806, 0.2888, 0.773], ["O", 0.5584, 0.5635, 0.2829], ["O", 0.0045, 0.3365, 0.7234], ["O", 0.2464, 0.3053, 0.5213], ["Al", 0.2301, 0.3111, 0.3854], ["Sc", 0.3709, 0.6561, 0.6035], ["O", 0.1769, 0.7722, 0.5396], ["O", 0.2658, 0.8974, 0.8688], ["O", 0.9288, 0.639, 0.6031], ["O", 0.6421, 0.8437, 0.2727], ["O", 0.432, 0.567, 0.459], ["O", 0.1537, 0.9077, 0.4548], ["Al", 0.1889, 0.187, 0.282], ["O", 0.1946, 0.2617, 0.7309], ["Al", 0.9373, 0.7345, 0.3469], ["O", 0.3719, 0.808, 0.3612], ["Sc", 0.4511, 0.9399, 0.8733], ["Al", 0.2108, 0.0333, 0.626], ["O", 0.7972, 0.0298, 0.4481], ["O", 0.45, 0.073, 0.7355], ["O", 0.0091, 0.9879, 0.5078], ["O", 0.2362, 0.0794, 0.7999], ["Al", 0.5137, 0.4909, 0.7614], ["O", 0.7539, 0.3019, 0.7201], ["O", 0.9018, 0.3248, 0.3638], ["O", 0.2034, 0.4024, 0.6282], ["O", 0.4113, 0.4271, 0.3715], ["O", 0.3187, 0.9524, 0.6468], ["Al", 0.0795, 0.6404, 0.5815], ["O", 0.1589, 0.2806, 0.3259], ["Al", 0.6465, 0.7092, 0.5697], ["O", 0.6278, 0.0014, 0.3668], ["O", 0.6654, 0.2915, 0.4187], ["Al", 0.7194, 0.8629, 0.4232], ["Al", 0.287, 0.957, 0.7135], ["O", 0.5434, 0.3473, 0.7403], ["Al", 0.4692, 0.1736, 0.3142], ["O", 0.9883, 0.0987, 0.7784], ["Sc", 0.8099, 0.0576, 0.8189], ["O", 0.1259, 0.6233, 0.4298], ["Al", 0.0126, 0.7196, 0.7558], ["Al", 0.3391, 0.9582, 0.5247], ["Al", 0.4922, 0.9991, 0.628], ["O", 0.5575, 0.8237, 0.4478], ["O", 0.4817, 0.88, 0.8007], ["O", 0.2099, 0.1638, 0.4166], ["O", 0.3666, 0.241, 0.2871], ["O", 0.7743, 0.1759, 0.54], ["Al", 0.1948, 0.7007, 0.3665], ["O", 0.6891, 0.0669, 0.6353], ["Al", 0.2708, 0.4487, 0.4869], ["O", 0.1234, 0.0177, 0.3036], ["O", 0.0108, 0.1604, 0.5872], ["Al", 0.9166, 0.7669, 0.6393], ["O", 0.9576, 0.8642, 0.3927], ["O", 0.4343, 0.3787, 0.8183], ["Al", 0.9672, 0.8591, 0.4614], ["O", 0.6604, 0.6344, 0.7315], ["O", 0.7963, 0.9453, 0.6919], ["Al", 0.7052, 0.4312, 0.3807], ["O", 0.9218, 0.3528, 0.4594], ["O", 0.4848, 0.9817, 0.559], ["O", 0.6392, 0.7292, 0.3726], ["Al", 0.7617, 0.6236, 0.4778], ["O", 0.4611, 0.6009, 0.7995], ["Sc", 0.6515, 0.9872, 0.5142], ["O", 0.6596, 0.527, 0.4245], ["O", 0.9363, 0.7586, 0.705], ["O", 0.9117, 0.446, 0.2548], ["Al", 0.4199, 0.7122, 0.4893], ["Al", 0.1335, 0.0931, 0.7517], ["Al", 0.7287, 0.2263, 0.6002], ["Al", 0.1801, 0.2683, 0.5844], ["O", 0.6941, 0.5894, 0.5411], ["Al", 0.4827, 0.9067, 0.4147], ["O", 0.8882, 0.3089, 0.6348], ["Al", 0.477, 0.409, 0.3101], ["Al", 0.0454, 0.441, 0.4092], ["O", 0.2848, 0.5799, 0.5275], ["O", 0.1152, 0.7913, 0.3479], ["O", 0.743, 0.7131, 0.6305], ["O", 0.9588, 0.5554, 0.7692], ["Sc", 0.1786, 0.9889, 0.3795], ["O", 0.9382, 0.6862, 0.4776], ["Al", 0.9002, 0.3908, 0.7577], ["O", 0.5049, 0.5937, 0.6111], ["O", 0.7568, 0.3777, 0.5588], ["O", 0.3663, 0.5134, 0.9039], ["O", 0.4327, 0.4727, 0.6985], ["O", 0.0215, 0.9273, 0.6133], ["Sc", 0.4408, 0.2127, 0.797], ["O", 0.6957, 0.0378, 0.8816], ["Al", 0.5048, 0.1572, 0.4339], ["Al", 0.597, 0.572, 0.6652], ["O", 0.5306, 0.122, 0.8323], ["O", 0.1359, 0.2025, 0.2213], ["H", 0.8345, 0.4485, 0.2418], ["H", 0.6751, 0.8648, 0.2375], ["H", 0.0326, 0.9494, 0.2932], ["H", 0.097, 0.2599, 0.2228], ["H", 0.9627, 0.3462, 0.8433], ["H", 0.699, 0.9806, 0.9085], ["H", 0.4398, 0.6834, 0.9013], ["H", 0.2837, 0.4786, 0.9233]]}, "structure_after_r2scan": {"lattice_angstrom": [[11.424, 0.0, 0.0], [-5.712, 9.894, 0.0], [0.0, 0.0, 25.724]], "sites_fractional": [["W", 0.1598, 0.5631, 0.0675], ["Se", 0.8274, 0.2287, 0.0028], ["Se", 0.8267, 0.2277, 0.1333], ["W", 0.3269, 0.8949, 0.0675], ["Se", 0.9929, 0.5615, 0.0026], ["Se", 0.9941, 0.5623, 0.1328], ["W", 0.1601, 0.0617, 0.0677], ["Se", 0.8263, 0.7264, 0.0029], ["Se", 0.828, 0.7288, 0.1333], ["W", 0.3285, 0.395, 0.0682], ["Se", 0.9932, 0.0608, 0.0025], ["Se", 0.9919, 0.059, 0.1322], ["W", 0.4928, 0.7265, 0.0682], ["Se", 0.1597, 0.3942, 0.004], ["Se", 0.1604, 0.3968, 0.1316], ["W", 0.4928, 0.2272, 0.0672], ["Se", 0.1598, 0.8948, 0.0027], ["Se", 0.1606, 0.8951, 0.1327], ["W", 0.6609, 0.5616, 0.0689], ["Se", 0.3266, 0.2286, 0.0026], ["Se", 0.3273, 0.2275, 0.1327], ["W", 0.8273, 0.8935, 0.0674], ["Se", 0.4963, 0.5614, 0.0038], ["Se", 0.4936, 0.561, 0.1338], ["W", 0.6606, 0.0623, 0.0675], ["Se", 0.3273, 0.7283, 0.0029], ["Se", 0.3266, 0.7286, 0.1328], ["W", 0.8277, 0.3946, 0.0681], ["Se", 0.4933, 0.0602, 0.0018], ["Se", 0.4934, 0.0614, 0.1322], ["W", 0.9935, 0.7281, 0.0678], ["Se", 0.661, 0.3955, 0.0034], ["Se", 0.6595, 0.3929, 0.133], ["W", 0.992, 0.2264, 0.068], ["Se", 0.6598, 0.8935, 0.0035], ["Se", 0.6607, 0.8948, 0.1323], ["O", 0.3521, 0.8549, 0.4699], ["Sc", 0.8127, 0.8425, 0.7478], ["O", 0.1724, 0.4181, 0.4276], ["Al", 0.942, 0.4775, 0.3189], ["O", 0.8654, 0.5707, 0.3539], ["O", 0.7629, 0.9254, 0.5773], ["O", 0.2526, 0.0541, 0.5595], ["O", 0.3925, 0.1358, 0.4831], ["O", 0.8456, 0.7813, 0.2985], ["O", 0.4906, 0.797, 0.8858], ["Al", 0.5574, 0.0675, 0.7763], ["Al", 0.5297, 0.5921, 0.4049], ["O", 0.5772, 0.0816, 0.4536], ["O", 0.1799, 0.0454, 0.699], ["Al", 0.6221, 0.3342, 0.689], ["Sc", 0.8318, 0.1862, 0.6952], ["O", 0.6569, 0.4779, 0.6472], ["O", 0.5904, 0.3723, 0.3277], ["Al", 0.6844, 0.9339, 0.6401], ["O", 0.4018, 0.1155, 0.3751], ["O", 0.0228, 0.4918, 0.5578], ["Al", 0.2842, 0.3623, 0.6752], ["O", 0.5762, 0.215, 0.6361], ["O", 0.1108, 0.5589, 0.3406], ["Sc", 0.5224, 0.9466, 0.305], ["Sc", 0.2172, 0.1354, 0.4931], ["Al", 0.7539, 0.5371, 0.5892], ["O", 0.9973, 0.8517, 0.8027], ["Al", 0.6796, 0.7441, 0.3029], ["O", 0.7195, 0.8772, 0.8082], ["Al", 0.3439, 0.4837, 0.8397], ["O", 0.1697, 0.6333, 0.6304], ["O", 0.5012, 0.8597, 0.6428], ["Al", 0.8783, 0.3733, 0.5226], ["O", 0.2685, 0.2397, 0.6283], ["O", 0.9025, 0.3125, 0.8178], ["Al", 0.1735, 0.9281, 0.8199], ["Al", 0.125, 0.7631, 0.4729], ["O", 0.5348, 0.7882, 0.5421], ["O", 0.1957, 0.8507, 0.7588], ["Al", 0.9461, 0.0155, 0.5692], ["O", 0.7759, 0.8031, 0.4677], ["Sc", 0.7715, 0.1979, 0.4125], ["O", 0.5001, 0.0884, 0.2775], ["O", 0.7206, 0.1041, 0.761], ["O", 0.1765, 0.4024, 0.8238], ["Al", 0.5418, 0.7925, 0.8199], ["Al", 0.061, 0.4515, 0.623], ["Al", 0.0832, 0.308, 0.7733], ["O", 0.5584, 0.5859, 0.2828], ["O", 0.0004, 0.3536, 0.7267], ["O", 0.2478, 0.3278, 0.5208], ["Al", 0.2284, 0.3318, 0.3843], ["Sc", 0.3727, 0.6817, 0.603], ["O", 0.1767, 0.7939, 0.5389], ["O", 0.2713, 0.9215, 0.8693], ["O", 0.9302, 0.6613, 0.6033], ["O", 0.6387, 0.8646, 0.273], ["O", 0.4316, 0.589, 0.4579], ["O", 0.1522, 0.9278, 0.4541], ["Al", 0.1869, 0.2078, 0.2804], ["O", 0.1946, 0.281, 0.7307], ["Al", 0.9363, 0.7562, 0.3463], ["O", 0.3709, 0.8303, 0.3612], ["Sc", 0.4563, 0.9645, 0.8744], ["Al", 0.2118, 0.0549, 0.626], ["O", 0.7965, 0.0511, 0.4474], ["O", 0.452, 0.0964, 0.7358], ["O", 0.0083, 0.0069, 0.5076], ["O", 0.2385, 0.1005, 0.8002], ["Al", 0.5131, 0.5126, 0.7619], ["O", 0.7538, 0.3231, 0.7207], ["O", 0.9021, 0.3455, 0.3634], ["O", 0.2031, 0.4228, 0.6282], ["O", 0.4094, 0.4482, 0.3704], ["O", 0.3199, 0.975, 0.6469], ["Al", 0.0797, 0.6624, 0.5808], ["O", 0.1553, 0.2985, 0.3251], ["Al", 0.6472, 0.7313, 0.5698], ["O", 0.626, 0.0249, 0.3664], ["O", 0.6649, 0.3136, 0.4177], ["Al", 0.7191, 0.8839, 0.4229], ["Al", 0.2891, 0.9795, 0.7139], ["O", 0.5441, 0.3697, 0.7413], ["Al", 0.4679, 0.1955, 0.3132], ["O", 0.9898, 0.1193, 0.78], ["Sc", 0.8116, 0.0817, 0.8213], ["O", 0.1259, 0.6453, 0.4292], ["Al", 0.0136, 0.7415, 0.7566], ["Al", 0.3397, 0.9801, 0.524], ["Al", 0.4932, 0.0232, 0.6278], ["O", 0.5577, 0.8459, 0.4469], ["O", 0.4843, 0.9036, 0.8007], ["O", 0.2094, 0.1851, 0.4159], ["O", 0.3646, 0.2623, 0.2863], ["O", 0.7738, 0.1989, 0.5401], ["Al", 0.1937, 0.7221, 0.3656], ["O", 0.6916, 0.0912, 0.6357], ["Al", 0.2708, 0.4708, 0.4862], ["O", 0.1227, 0.0388, 0.3029], ["O", 0.013, 0.1819, 0.5856], ["Al", 0.9185, 0.7891, 0.64], ["O", 0.9569, 0.8858, 0.3923], ["O", 0.4325, 0.4011, 0.8186], ["Al", 0.9657, 0.8791, 0.461], ["O", 0.6603, 0.6565, 0.7318], ["O", 0.7947, 0.9649, 0.6924], ["Al", 0.7041, 0.453, 0.3796], ["O", 0.9207, 0.3759, 0.4589], ["O", 0.4854, 0.0046, 0.5588], ["O", 0.6393, 0.7515, 0.3721], ["Al", 0.7596, 0.6431, 0.4774], ["O", 0.4611, 0.6237, 0.7996], ["Sc", 0.6518, 0.0105, 0.5139], ["O", 0.6585, 0.5489, 0.4233], ["O", 0.9369, 0.7806, 0.7057], ["O", 0.9001, 0.4545, 0.2548], ["Al", 0.4206, 0.7343, 0.4886], ["Al", 0.1346, 0.1126, 0.7523], ["Al", 0.7311, 0.251, 0.6008], ["Al", 0.182, 0.2904, 0.584], ["O", 0.6918, 0.6095, 0.5405], ["Al", 0.4822, 0.9288, 0.4145], ["O", 0.8918, 0.3325, 0.6355], ["Al", 0.4754, 0.4303, 0.3089], ["Al", 0.0446, 0.4625, 0.4087], ["O", 0.2865, 0.6022, 0.5273], ["O", 0.1141, 0.8129, 0.3472], ["O", 0.7454, 0.7309, 0.6295], ["O", 0.9574, 0.5768, 0.77], ["Sc", 0.1786, 0.0113, 0.3785], ["O", 0.9366, 0.7059, 0.4773], ["Al", 0.8978, 0.4108, 0.7603], ["O", 0.5065, 0.6201, 0.6122], ["O", 0.7588, 0.4019, 0.5596], ["O", 0.3592, 0.5389, 0.9038], ["O", 0.4327, 0.4935, 0.6985], ["O", 0.0223, 0.9491, 0.6135], ["Sc", 0.4431, 0.2359, 0.7986], ["O", 0.6948, 0.0549, 0.8842], ["Al", 0.5044, 0.1796, 0.433], ["Al", 0.5978, 0.5943, 0.6657], ["O", 0.5346, 0.1455, 0.8327], ["O", 0.1366, 0.2243, 0.2193], ["H", 0.8352, 0.4758, 0.2407], ["H", 0.6596, 0.8782, 0.2362], ["H", 0.034, 0.9682, 0.2913], ["H", 0.0813, 0.2659, 0.2207], ["H", 0.9529, 0.3672, 0.8471], ["H", 0.6923, 0.991, 0.9096], ["H", 0.4357, 0.7055, 0.9011], ["H", 0.2732, 0.4976, 0.9213]]}, "definitions": "The barrier for holes is the channel's valence edge less the insulator's, and that for electrons is the insulator's conduction edge less the channel's. By our own rule, the glass's valence edge passes over one filled level for every 20 anions, which in oxides usually puts it 0.2 to 0.7 eV under the highest, and with nitrogen can put it further. Its conduction edge passes over up to as many empty levels that are spread over fewer than ten atoms.", "run_times": ["r²SCAN and HSE06 on the channel in our DFT code, 2 runs (3 to 12 atoms): 24 to 45 s each on 16 vCPUs (AMD EPYC, Intel Xeon).", "melt, quench and vibrations of the glass with PET-MAD, 6 runs (125 atoms): 2,991 to 3,122 s each on 4 vCPUs (AMD EPYC).", "r²SCAN relaxation of the glass in our DFT code, 6 runs (125 atoms): 108 to 453 s each on 16 vCPUs (AMD EPYC, Intel Xeon).", "levels of the glass in our DFT code, once with HSE06 and twice with dielectric-dependent PBE0, 6 runs (125 atoms): 178 to 411 s each on 16 vCPUs (AMD EPYC, Intel Xeon).", "melt and quench of the film with PET-MAD, 16 runs (152 atoms): 2,308 to 3,425 s each on 4 vCPUs (AMD EPYC).", "relaxation of the sheet on the film with PET-MAD and D3, 16 runs (188 atoms): 581 to 938 s each on 4 vCPUs (AMD EPYC).", "r²SCAN+rVV10 relaxation of the stack in our DFT code, 16 runs (188 atoms): 78 to 265 s each on 16 vCPUs (AMD EPYC, Intel Xeon)."]}